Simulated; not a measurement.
{"formula": "KNa2HfCl8", "space_group": "P2/m", "property": "band gap", "method": {"name": "HSE06, without phonons or spin–orbit coupling, but for the values that name the coupling", "program": "dft", "known_error": "We have no test on such magnets, and in our tests on 44 magnetic insulators of 3d metals HSE06 missed the measured gap by 0.7 eV on average."}, "notes": ["Whether the gap is direct is judged in the zone of the magnetic cell, which is twice as large as the crystal's primitive cell and folds its bands.", "That is with the moments along c, and is only an estimate, since a magnet's band edges may be other states in the two methods.", "The remaining notes are on the crystal's structure and ground state.", "r²SCAN+rVV10 can choose the wrong magnetic order, or give one to a crystal that really has none."], "values": {"band_gap_eV": 1.71, "gap_type": "direct", "least_direct_gap_eV": 1.71, "band_gap_with_spin_orbit_eV": 1.74, "sizes_of_the_largest_moments_within_atomic_spheres_μB": {"Cl": 0.33}}, "structure": {"cell": {"a": 5.694, "b": 8.842, "c": 6.421, "beta": 91.59}, "sites": [["K", "1a", 0, 0, 0], ["Na", "2l", 0.5, 0.2699, 0.5], ["Hf", "1b", 0, 0.5, 0], ["Cl", "2m", 0.2372, 0, 0.4778], ["Cl", "2n", 0.2393, 0.5, 0.3235], ["Cl", "4o", 0.242, 0.2991, 0.8554]], "relaxed_in": "r²SCAN+rVV10", "starting_structure": "a calculated one from the Alexandria database"}, "ground_state": {"method": "r²SCAN+rVV10", "program": "dft", "energy_above_hull_meV_per_atom": 86, "band_gap_eV": 0.68, "band_gap_with_spin_orbit_eV": 0.71, "magnetic_order": "antiferromagnetic"}, "notes_on_the_results": {"notes": ["The gap with spin–orbit coupling is HSE06's, plus the 0.03 eV that the coupling adds to the gap in r²SCAN+rVV10 on this structure."]}, "run_times": {"this_property": ["HSE06 single point with band energies (24 atoms, 18 k-points, bands at 7 k-points, spin-polarised): 80 s on 32 vCPUs (Intel Xeon)."]}}